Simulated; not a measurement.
{"formula": "Rb2Pu2O7", "space_group": "P2_1/c", "property": "magnetic ground state among collinear orders", "method": {"name": "r²SCAN+U (U = 1 eV on Pu)", "program": "dft", "known_error": "Our tests don't give its error for the magnetic order of a compound of Np or Pu, and it can choose the wrong order, or give one to a crystal that really has none."}, "notes": ["The moments are spins alone, and a site's is that within a sphere whose radius is about 0.4 of its atom's shortest bond.", "A label such as O2 counts that element's sites, in the structure's order.", "The values with spin–orbit coupling rest on a further run, with no atom moved and the spins started along c. All the others leave it out. A small change in an actinide's spin doesn't show that the coupling matters little.", "The moments on plutonium are the spins alone, without the orbital moment, which opposes the spin and is usually as large or larger. The real moments on plutonium, and their order, may be quite different, or they may vanish."], "caution": "Some of these results are doubtful; see the notes after them.", "structure": {"cell": {"a": 7.203, "b": 8.005, "c": 6.981, "beta": 108.99}, "sites": [["Rb", "4e", 0.4969, 0.1262, 0.2207], ["Pu", "4e", 0.0113, 0.6182, 0.7805], ["O", "2a", 0, 0, 0], ["O", "4e", 0.0296, 0.6417, 0.1133], ["O", "4e", 0.2554, 0.1361, 0.8084], ["O", "4e", 0.2785, 0.6053, 0.8699]], "relaxed_in": "r²SCAN+U (U = 1 eV on Pu)", "starting_structure": "a guess, made by putting other elements into another crystal's structure, and relaxing or resizing it with learned potentials"}, "values": {"magnetic_order": "antiferromagnetic", "kind_of_order_is_decided_in_this_method": true, "net_moment_μB_per_formula_unit": 0.0, "site_moments_μB": {"Pu": [1.76, -1.76], "O2": [0.05, -0.05, 0.03, -0.03], "O3": [0.11, -0.11], "O4": [0.11, -0.11]}, "with_spin_orbit": {"sizes_of_spin_moments_μB": {"Pu": 1.6}}, "without_it_on_the_same_k_points": {"sizes_of_spin_moments_μB": {"Pu": 1.76}}, "list_of_orders": [{"order": "the ground state's order (spins opposed in none of the Pu–Pu pairs at 3.65 Å, half at 4.02 Å, all at 4.30 Å and all at 6.96 Å)", "energy_meV_per_magnetic_atom": -1.5}, {"order": "spins opposed in none of the Pu–Pu pairs at 3.65 Å, half at 4.02 Å, all at 4.30 Å and none at 6.96 Å", "energy_meV_per_magnetic_atom": -1.5}, {"order": "spins opposed in none of the Pu–Pu pairs at 3.65 Å, none at 4.02 Å, none at 4.30 Å and all at 6.96 Å", "energy_meV_per_magnetic_atom": -0.1}, {"order": "parallel spins", "energy_meV_per_magnetic_atom": 0}]}, "ground_state": {"method": "r²SCAN+U", "program": "dft", "energy_above_hull_meV_per_atom": 17}, "notes_on_the_results": {"notes": ["By their coarse meshes of k-points, the list's energies can be several meV off.", "The crystal lies 17 meV per atom above another structure of this formula, one built by analogy with a form of Rb₂U₂O₇, in space group P-1.", "Spins are parallel out to 3.65 Å, and opposed in half of the Pu–Pu pairs at 4.02 Å and in half at 4.08 Å. The pairs that O bridges at over 140° are Pu–O–Pu at 4.30 Å (180°), all opposed.", "This is the lowest state found from 15 collinear starts. The list's distances and energies, per Pu, are from rougher runs with fewer k-points, on the structure relaxed from parallel spins. With the full k-points, and relaxed only where that promised a gain, this state lies 1.5 meV per Pu below parallel spins. Relaxing this order promised next to no gain, so its structure is the one to which the parallel start relaxed. The list leaves out further states, from +2.9 up.", "The electrons with a U may settle in several states, and this is the lowest that a search found in this cell."]}}